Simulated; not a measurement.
{"property": "formation energy and charge levels of a defect in a 2D semiconductor or insulator", "host": "monolayer MoSi₂N₄ (MoSi₂N₄ type (α₁))", "formula": "MoSi2N4", "defect": "an adatom of Mo", "symbol": "Mo_ad", "series": ["Adatoms on monolayer MoSi₂N₄, with what is put in changing", "Monolayers with Mo as an adatom, with the host changing"], "method": "Plane-wave PAW DFT in our DFT code, on a free-standing monolayer that repeats only in its plane, with no symmetry and no vibrations. r²SCAN+rVV10 made 103 rough relaxations in a cell of 112 sites at one k-point, from different sites, remade bonds, random moves and net spins, and from the lowest neutral shapes among 120 relaxations in the learned potential PET-MAD and in another. r²SCAN+rVV10 relaxed the lowest few at each charge in the main cell of 252 sites at Γ, and HSE06, which has no dispersion here, relaxed the lowest few of those, and each charge's shape at the next. r²SCAN+rVV10 also tried HSE06's lowest. rev-vdW-DF2 relaxed only r²SCAN+rVV10's lowest, or failing that HSE06's. Each of these three functionals has its own lattice, which is held. Forces were brought under 0.025 eV/Å. The charges from −2 to +2 were tried. The screened hybrid is a single point on HSE06's structure. It is r²SCAN with a share of exact exchange that follows the sheet's calculated screening, from 10% at short range to 100% at long range. Spin–orbit coupling is only in the values that name it, which are single points with any moment along the normal. Each listed charge's lowest state in the main cell was tested by our DFT code's search for lower electronic states. A charged cell is corrected to a lone defect by our own form of the dielectric-slab correction (after Komsa and others, Phys. Rev. X 4, 031044), with r²SCAN+rVV10's static polarisabilities and the far atoms' potentials.", "lab_check_and_known_error": "This kind missed its lab check for levels, sites and ionisation energies, and passed it for the type of doping. The levels were measured by tunnelling in Mo and W dichalcogenides on substrates, while these sheets are free, and are themselves uncertain by 0.1 to 0.35 eV. With spin–orbit shifts added, HSE06's one-electron levels missed 21 measured depths by 0.30 eV on average (14% of the gap, against a mark of 10%), mostly by being shallower, and ordered 87% of clearly different pairs rightly. Its charge transition levels missed 12 by 0.29 eV (15%), the screened hybrid's by 0.27 (14%), and both ordered only 55% rightly. HSE06 had the measured type of doping in 24 of 26 cases, and the site, shape or spin in 10 of 14, some of them measured on thicker crystals, and two hosts' ionisation energies missed by 3% on average. Before doubtful measurements were set aside those were 25 of 29, 10 of 15 and, for three hosts, 6%. No formation energy was checked against a measurement. In r²SCAN+rVV10, and mostly in Mo and W dichalcogenides, a cell about twice as large moved formation energies and levels by 0.02 eV on average (under 1% of the mean energy or gap), though a shallow carrier's can move by 0.2. In that functional VASP repeated 49 formation energies to 0.02 eV on average (0.7% of their mean size), and 99 levels to under 0.01 eV (0.3% of the gap). In 59 cases from across this kind, a search with three times the starts found an HSE06 state that was over 0.1 eV lower (4% of a typical gap) at 10 of 195 charges, by up to 0.85 eV, though at none in a Mo or W dichalcogenide.", "definitions": "A defect counts as named while its guests stay near their sites and no other atom leaves its own by most of a bond. Other defects of the same atoms, such as swaps, weren't searched in full. Charge transition levels are thermodynamic, between the lowest shapes and spins found at each charge, and include the weakly screened energy of charging a sheet in vacuum. Of the band gaps, only the screened hybrid's and G₀W₀'s have that energy too, so a level just beyond another method's edge (a negative depth) can be inside a free sheet's gap. The screened hybrid's depths can be a few tenths of an eV too large, as its gap is mostly wider than G₀W₀'s and lacks spin–orbit coupling. A substrate or a dielectric would narrow the gap, and make donors and acceptors shallower. A carrier spreads over the cell if its mean weight on the outer half of the atoms is over 60% of that on all. A charge that is only such a carrier isn't counted, and a method that doesn't hold a charge has no value for its levels. A defect that is positive at mid-gap acts as a donor, and one that is negative as an acceptor, while a neutral one may still be a deep trap. There two charges are given where a level lies within 0.1 eV, and a neutral defect's spread carrier counts as given up. The screening length is 2π times the in-plane polarisability. One-electron levels are Kohn–Sham eigenvalues above that method's valence band, aligned by the far atoms with no charge correction. They're among the ten bands on either side of the last filled one, less those that spread over the cell. Without spin or spin–orbit coupling each holds two electrons. HSE06's solid reservoirs have r²SCAN+rVV10's cells, which are scaled to its own minimum unless they hold layers, chains or molecules. In a limit that is rich in one of the host's elements, the monolayer sets the other's, and no further compound is considered. A method in which the monolayer is unstable against its elements has no such limits. Heights count from the bent sheet, and nearest atoms are in Å from the defect's middle, with z along the normal. Moments are Hirshfeld's. A small v is a vacancy.", "notes": ["Mo_ad(0) is counted, in r²SCAN+rVV10 and the runs that start from it, with another shape. There: One Mo lies 2.87 Å beyond the sheet's outer plane of atoms, in line with a site of N along the normal, with 1 N at 2.86 Å.", "At the charge +2, HSE06 didn't hold a further hole at the defect.", "At the charge -1, r²SCAN+rVV10 didn't hold a further electron at the defect.", "At the charge -2, r²SCAN+rVV10 didn't hold a further electron at the defect."], "host_values": {"lattice_constants_Å": {"HSE06": [2.883], "r²SCAN+rVV10": [2.89], "rev-vdW-DF2": [2.903]}, "bonds_in_HSE06_Å": {"Si–N": [1.73, 1.74], "Mo–N": [2.07]}, "band_gap_eV": {"HSE06": 2.28, "screened hybrid": 2.85, "r²SCAN+rVV10": 1.9, "rev-vdW-DF2": 1.77, "r²SCAN+rVV10 with spin–orbit coupling": 1.9, "G₀W₀ from r²SCAN, on HSE06's structure": 2.65}, "valence_band_from_the_vacuum_eV": {"HSE06": -5.79, "screened hybrid": -6.03, "r²SCAN+rVV10": -5.47, "rev-vdW-DF2": -5.58, "r²SCAN+rVV10 with spin–orbit coupling": -5.47}, "static_screening_length_in_r²SCAN+rVV10_Å": 49.4, "formation_energy_eV_per_formula_unit": {"HSE06": -7.01, "r²SCAN+rVV10": -7.9, "rev-vdW-DF2": -7.17}}, "formation_energy_when_neutral_eV": {"caution": "Some of these results are doubtful; see the notes after them.", "from bcc Mo": {"HSE06": 5.26, "r²SCAN+rVV10": 5.72, "rev-vdW-DF2": 6.49}, "notes_on_the_results": {"caution": ["At the charge 0, r²SCAN+rVV10 has another shape or spin than HSE06, and rev-vdW-DF2 starts from that."]}}, "energy_released_as_the_free_neutral_atom_joins_the_sheet_eV": {"HSE06": 0.01, "r²SCAN+rVV10": 0.27, "rev-vdW-DF2": 0.27}, "charge_with_the_Fermi_level_at_mid_gap": {"HSE06": "+1 or 0", "screened hybrid": "+1 or 0", "r²SCAN+rVV10": "0", "rev-vdW-DF2": "+1 or 0"}, "charges_stable_within_the_gap": {"HSE06": [1, 0], "screened hybrid": [1, 0]}, "charge_transition_levels": [{"transition": "(+1/0)", "caution": "Some of these results are doubtful; see the notes after them.", "from_the_vacuum_eV": {"HSE06": -4.68, "screened hybrid": -4.7, "r²SCAN+rVV10": -4.69, "rev-vdW-DF2": -4.78, "r²SCAN+rVV10 with spin–orbit coupling": -4.69}, "above_the_valence_band_eV": {"HSE06": 1.12, "screened hybrid": 1.33, "r²SCAN+rVV10": 0.79, "rev-vdW-DF2": 0.8, "r²SCAN+rVV10 with spin–orbit coupling": 0.79}, "below_the_conduction_band_eV": {"HSE06": 1.17, "screened hybrid": 1.52, "r²SCAN+rVV10": 1.12, "rev-vdW-DF2": 0.96, "r²SCAN+rVV10 with spin–orbit coupling": 1.11}, "notes_on_the_results": {"caution": ["At the charge 0, r²SCAN+rVV10 has another shape or spin than HSE06, and rev-vdW-DF2 starts from that."]}}], "agreement_of_the_methods": "HSE06, r²SCAN+rVV10 and rev-vdW-DF2 agree on the sign of the formation energy from the elements, and span 1.23 eV, or 19% of the largest. HSE06, screened hybrid, r²SCAN+rVV10 and rev-vdW-DF2 agree on its charge at mid-gap, though a level lies close to there. From the vacuum, the 4 functionals' (+1/0) levels span 0.10 eV, or 4% of HSE06's gap.", "states": [{"charge": 1, "method": "HSE06", "net_spin_μB": 5, "structure": "One Mo lies 2.28 Å beyond the sheet's outer plane of atoms, in line with a site of N along the normal, with 1 N at 2.22 Å.", "largest_moments_μB": ["Mo 4.73"], "Bader_charges_e": ["Mo +0.83"], "one_electron_levels_in_the_gap_eV": {"HSE06": ["1.74: up, empty, 87% on Mo, 11% on N"], "r²SCAN+rVV10 with spin–orbit coupling": ["1.15: empty"]}, "charge_correction_eV": 1.47, "nearest_atoms": ["Mo 0.00 0.00 5.73", "N 0.00 0.00 3.52", "Si 1.47 0.85 2.93", "Si -1.47 0.85 2.93", "Si 0.00 -1.70 2.93"]}, {"charge": 0, "method": "HSE06", "net_spin_μB": 6, "structure": "One Mo lies 4.09 Å beyond the sheet's outer plane of atoms, in line with a site of N along the normal, with 1 N at 4.09 Å and 3 Si at 4.80, 4.89 and 4.95 Å. No covalent bond's length joins the Mo to the sheet.", "largest_moments_μB": ["Mo 5.92"], "Bader_charges_e": ["Mo +0.02"], "one_electron_levels_in_the_gap_eV": {"HSE06": ["0.36 (×5): up, filled, 99% on Mo", "1.04: up, filled, 94% on Mo, 5% on N"], "r²SCAN+rVV10 with spin–orbit coupling": ["0.67: filled", "0.73 (×2): filled", "0.82 (×2): filled", "1.39: filled"]}, "nearest_atoms": ["Mo 0.00 0.00 7.55", "N -0.25 -0.03 3.46", "Si 1.19 0.80 2.97", "N 2.63 -0.03 3.46", "Si -0.25 -1.70 2.97", "N 1.19 2.47 3.46", "N 1.19 -2.53 3.46", "Si -1.70 0.80 2.97"]}], "lowest_neutral_shapes_of_the_search": [{"method": "r²SCAN+rVV10, roughly, in the small cell", "above_the_lowest_eV": 0.0, "net_spin_μB": 6, "structure": "One Mo lies 2.89 Å beyond the sheet's outer plane of atoms, in line with a site of N along the normal, with 1 N at 2.88 Å."}, {"method": "r²SCAN+rVV10, roughly, in the small cell", "above_the_lowest_eV": 0.01, "net_spin_μB": 6, "structure": "One Mo lies 2.92 Å beyond the sheet's outer plane of atoms, bridging two atoms, with 1 N at 3.07 Å and 1 Si at 3.46 Å."}, {"method": "r²SCAN+rVV10, roughly, in the small cell", "above_the_lowest_eV": 0.82, "net_spin_μB": 4, "structure": "One Mo lies 2.04 Å beyond the sheet's outer plane of atoms, with 1 N at 2.16 Å and 1 Si at 2.57 Å."}, {"method": "r²SCAN+rVV10, roughly, in the small cell", "above_the_lowest_eV": 0.96, "net_spin_μB": 4, "structure": "One Mo lies 2.28 Å beyond the sheet's outer plane of atoms, in line with a site of N along the normal, with 1 N at 2.22 Å."}], "run_times": ["r²SCAN+rVV10 single point in our DFT code (112 atoms): 21 s on 4 vCPUs (AMD EPYC).", "r²SCAN+rVV10 rough relaxations of the search, up to eight in turn, in our DFT code, 19 runs (113 atoms): 171 to 9,629 s each on 4 vCPUs (AMD EPYC, Intel Xeon).", "relaxations with a learned potential, and not DFT (113 atoms): 12 s on one shared H100.", "relaxations with the learned potential PET-MAD, and not DFT (113 atoms): 546 s on 16 vCPUs (AMD EPYC).", "r²SCAN+rVV10 single point in our DFT code, 4 runs (252 to 253 atoms): 46 to 232 s each on 16 vCPUs (AMD EPYC, Intel Xeon).", "r²SCAN+rVV10 relaxation in our DFT code, 8 runs (253 atoms): 196 to 3,335 s each on 16 vCPUs (AMD EPYC, Intel Xeon).", "HSE06 single point in our DFT code (252 atoms): 15 s on one H200.", "HSE06 relaxation in our DFT code, 6 runs (253 atoms): 20 to 70 s each on one H100.", "r²SCAN+rVV10 relaxation in our DFT code, in which at least one calculation stopped for want of memory (253 atoms): 2,908 s on 16 vCPUs (AMD EPYC).", "r²SCAN+rVV10 relaxation in our DFT code (253 atoms): 71 s on one H100.", "HSE06 search for a lower electronic state in our DFT code, 2 runs (253 atoms): 58 to 61 s each on one H100.", "r²SCAN+rVV10 search for a lower electronic state in our DFT code, 2 runs (253 atoms): 548 to 658 s each on 16 vCPUs (AMD EPYC, Intel Xeon).", "screened hybrid single point in our DFT code (252 atoms): 31 s on one H200.", "screened hybrid single point with a search for a lower electronic state in our DFT code, 2 runs (253 atoms): 133 to 153 s each on one H100.", "rev-vdW-DF2 single point in our DFT code (252 atoms): 52 s on 16 vCPUs (AMD EPYC).", "rev-vdW-DF2 relaxation with a search for a lower electronic state in our DFT code, 2 runs (253 atoms): 385 to 693 s each on 16 vCPUs (AMD EPYC, Intel Xeon).", "r²SCAN+rVV10 spin–orbit single point in our DFT code (252 atoms): 25 s on one H200.", "r²SCAN+rVV10 spin–orbit single point with a search for a lower electronic state in our DFT code, 2 runs (253 atoms): 54 to 69 s each on one H100."]}